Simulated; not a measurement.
{"formula": "Pd13Si2", "space_group": "P-1", "property": "plasma frequency and Fermi velocity", "method": {"name": "r²SCAN", "program": "The DFT code and BoltzTraP2 26.3.1", "known_error": "In our tests on 28 metals, its plasma frequencies missed the measured ones by 13% in the median and were mostly too high, most of all in the magnets Fe and FeSn, at 1.7 and 2.6 times the measured."}, "notes": ["BoltzTraP2 interpolated the bands from 10362 irreducible k-points. The sums over the Fermi surface are at 300 K, without spin–orbit coupling. The plasma frequency is Drude's, unscreened. All electrons are taken to have one mean free path λ, which isn't calculated. Correlations that make electrons heavier are left out."], "structure": {"cell": {"a": 5.011, "b": 6.467, "c": 7.448, "alpha": 68.97, "beta": 79.75, "gamma": 81.07}, "sites": [["Pd", "1a", 0, 0, 0], ["Pd", "2i", 0.0469, 0.4291, 0.698], ["Pd", "2i", 0.2324, 0.1763, 0.2182], ["Pd", "2i", 0.2489, 0.5978, 0.9467], ["Pd", "2i", 0.2483, 0.0018, 0.6319], ["Pd", "2i", 0.456, 0.3814, 0.3972], ["Pd", "2i", 0.487, 0.7998, 0.1461], ["Si", "2i", 0.1761, 0.7834, 0.4293]], "relaxed_in": "r²SCAN", "starting_structure": "a calculated one from the Alexandria database"}, "values": {"plasma_frequency_eV": 3.87, "rms_fermi_velocity_1e5_m_per_s": 4.04, "resistivity_times_mean_free_path_1e-16_ohm_m2": 14.6, "lowest_plasma_frequency_eV": 3.58, "highest_plasma_frequency_eV": 4.06, "resistivity_times_mean_free_path_along_best_axis_1e-16_ohm_m2": 13.4, "resistivity_times_mean_free_path_along_worst_axis_1e-16_ohm_m2": 16.8}, "ground_state": {"method": "r²SCAN", "program": "dft", "energy_above_hull_meV_per_atom": 33, "magnetic_order": "none"}, "notes_on_the_results": {"notes": ["The plasma frequency is 4.06 eV at 12° from [11−1], 3.96 at 21° from [1−1−1] and 3.58 at 23° from a, with a root mean square of 3.87. On their own k-mesh, these sums have 0.52 states per eV and atom at the Fermi level.", "The resistivity times λ is 13.4 × 10⁻¹⁶ Ω m² at 15° from [10−1], 14.0 at 7° from b and 16.8 at 24° from [101], with a harmonic mean of 14.6."]}, "run_times": {"this_property": ["r²SCAN single point with band energies, 30 runs (15 atoms, 216 k-points): from 36 s (bands at 320 k-points) to 66 s (bands at 648 k-points) on 16 vCPUs (AMD EPYC), summing to 24 min.", "BoltzTraP2, band interpolation and Boltzmann transport, 3 runs (15 atoms, 10 bands): from 4 s (158 irreducible k-points) to 10 s (1,264 irreducible k-points) on 4 vCPUs (Intel Xeon), summing to 22 s.", "BoltzTraP2, band interpolation and Boltzmann transport, 2 runs (15 atoms, 10 bands): 35 s (3,644 irreducible k-points) and 3.4 min (10,362 irreducible k-points) on 32 vCPUs (AMD EPYC).", "Together these used 8.6 vCPU-hours."]}}